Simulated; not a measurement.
{"formula": "Ta3Nb2Au2", "space_group": "P-1", "property": "plasma frequency and Fermi velocity", "method": {"name": "r²SCAN", "program": "The DFT code and BoltzTraP2 26.3.1", "known_error": "In our tests on 28 metals, its plasma frequencies missed the measured ones by 13% in the median and were mostly too high, most of all in the magnets Fe and FeSn, at 1.7 and 2.6 times the measured."}, "notes": ["BoltzTraP2 interpolated the bands from 7292 irreducible k-points. The sums over the Fermi surface are at 300 K, without spin–orbit coupling. The plasma frequency is Drude's, unscreened. All electrons are taken to have one mean free path λ, which isn't calculated. Correlations that make electrons heavier are left out."], "values": {"plasma_frequency_eV": 4.09, "rms_fermi_velocity_1e5_m_per_s": 3.83, "resistivity_times_mean_free_path_1e-16_ohm_m2": 12.3, "lowest_plasma_frequency_eV": 3.53, "highest_plasma_frequency_eV": 4.88, "resistivity_times_mean_free_path_along_best_axis_1e-16_ohm_m2": 9.14, "resistivity_times_mean_free_path_along_worst_axis_1e-16_ohm_m2": 15.9}, "structure": {"cell": {"a": 2.786, "b": 7.127, "c": 7.262, "alpha": 118.64, "beta": 93.51, "gamma": 98.9}, "sites": [["Ta", "1a", 0, 0, 0], ["Ta", "2i", 0.2691, 0.7284, 0.149], ["Nb", "2i", 0.1439, 0.8528, 0.5739], ["Au", "2i", 0.4709, 0.5684, 0.7231]], "relaxed_in": "r²SCAN", "starting_structure": "a calculated one from the Alexandria database"}, "ground_state": {"method": "r²SCAN", "program": "dft", "energy_above_hull_meV_per_atom": 96, "magnetic_order": "none"}, "notes_on_the_results": {"notes": ["The plasma frequency is 4.88 eV at 6° from a, 3.72 at 10° from the normal to the ab plane and 3.53 at 11° from b, with a root mean square of 4.09. On their own k-mesh, these sums have 0.77 states per eV and atom at the Fermi level.", "The resistivity times λ is 9.14 × 10⁻¹⁶ Ω m² at 10° from a, 14.1 at 10° from the normal to the ab plane and 15.9 at 11° from b, with a harmonic mean of 12.3."]}, "run_times": {"this_property": ["r²SCAN single point with band energies, 11 runs (7 atoms, 400 k-points): from 9 s (bands at 320 k-points) to 27 s (bands at 1,823 k-points) on 16 vCPUs, summing to 2.7 min.", "BoltzTraP2, band interpolation and Boltzmann transport, 3 runs (7 atoms, 7 bands): from 4 s (326 irreducible k-points) to 28 s (2,432 irreducible k-points) on 4 vCPUs (AMD EPYC), summing to 38 s.", "BoltzTraP2, band interpolation and Boltzmann transport (7 atoms, 7 bands, 7,292 irreducible k-points): 2.2 min on 32 vCPUs (AMD EPYC).", "Together these used 2.0 vCPU-hours."]}}